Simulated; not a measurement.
{"formula": "SrZnOS", "space_group": "Cmc2_1", "property": "infrared spectrum", "method": {"name": "r²SCAN, from the harmonic vibrations at Γ and the Born charges", "program": "dft", "known_error": "In our tests of r²SCAN on 200 measured infrared and Raman lines of 41 crystals, half of the frequencies were within 1.6% and nine in ten within 7%, soft ones worst, but no intensity was compared with a measurement."}, "notes": ["By symmetry, the optical modes are 4A2, seen in Raman spectra alone; and 7A1 + 3B1 + 7B2, seen in both Raman and infrared spectra.", "Only a few kinds of bond are examined in naming a mode's motion, so it may also stretch others.", "The lines are at their harmonic, transverse frequencies. Stability away from Γ wasn't calculated. Intensities are areas, averaged over directions and for a mole of the formula as it's written. A relative one has the largest as 100, and is null where symmetry forbids the line. Brackets give the direction of the field that is absorbed. Only the main shares of the kinetic energy are given.", "The remaining notes are on the crystal's structure and ground state.", "The gap in r²SCAN is typically 20 to 30% too narrow, by our tests."], "values": {"infrared_active_lines": 17, "strongest_line_cm-1": 213, "its_intensity_km_per_mol": 412, "total_intensity_km_per_mol": 1828, "highest_polar_longitudinal_frequency_cm-1": 604, "lines": [{"frequency_cm-1": 55, "symmetry": "A1 (∥ c)", "relative_intensity": 0, "raman_active": true, "kinetic_energy": "Sr 54%, Zn 28%"}, {"frequency_cm-1": 87, "symmetry": "A2", "relative_intensity": null, "raman_active": true, "kinetic_energy": "Sr 90%"}, {"frequency_cm-1": 94, "symmetry": "B2 (∥ b)", "relative_intensity": 2, "raman_active": true, "kinetic_energy": "Sr 73%, S 15%"}, {"frequency_cm-1": 102, "symmetry": "A2", "relative_intensity": null, "raman_active": true, "kinetic_energy": "Zn 85%"}, {"frequency_cm-1": 124, "symmetry": "B1 (∥ a)", "relative_intensity": 0, "raman_active": true, "kinetic_energy": "Zn 48%, Sr 46%"}, {"frequency_cm-1": 140, "symmetry": "A1 (∥ c)", "relative_intensity": 1, "raman_active": true, "kinetic_energy": "Zn 50%, Sr 42%"}, {"frequency_cm-1": 144, "symmetry": "B2 (∥ b)", "relative_intensity": 10, "raman_active": true, "kinetic_energy": "Sr 46%, Zn 43%"}, {"frequency_cm-1": 172, "symmetry": "A1 (∥ c)", "relative_intensity": 0, "raman_active": true, "kinetic_energy": "Sr 38%, S 35%, Zn 25%"}, {"frequency_cm-1": 202, "symmetry": "B2 (∥ b)", "relative_intensity": 38, "raman_active": true, "kinetic_energy": "S 51%, Zn 24%, Sr 23%"}, {"frequency_cm-1": 213, "symmetry": "B1 (∥ a)", "relative_intensity": 100, "raman_active": true, "kinetic_energy": "S 74%, Zn 20%"}, {"frequency_cm-1": 223, "symmetry": "A1 (∥ c)", "relative_intensity": 25, "raman_active": true, "kinetic_energy": "S 61%, Zn 22%, Sr 17%"}, {"frequency_cm-1": 226, "symmetry": "A2", "relative_intensity": null, "raman_active": true, "kinetic_energy": "S 85%"}, {"frequency_cm-1": 230, "symmetry": "B2 (∥ b)", "relative_intensity": 0, "raman_active": true, "kinetic_energy": "Zn 64%, S 24%"}, {"frequency_cm-1": 252, "symmetry": "B2 (∥ b)", "relative_intensity": 11, "raman_active": true, "kinetic_energy": "S 83%"}, {"frequency_cm-1": 256, "symmetry": "A1 (∥ c)", "relative_intensity": 28, "raman_active": true, "kinetic_energy": "S 66%, Zn 28%"}, {"frequency_cm-1": 330, "symmetry": "A2", "relative_intensity": null, "raman_active": true, "kinetic_energy": "O 90%"}, {"frequency_cm-1": 343, "symmetry": "B1 (∥ a)", "relative_intensity": 55, "raman_active": true, "kinetic_energy": "O 88%"}, {"frequency_cm-1": 364, "symmetry": "A1 (∥ c)", "relative_intensity": 40, "raman_active": true, "kinetic_energy": "O 85%"}, {"frequency_cm-1": 415, "symmetry": "B2 (∥ b)", "relative_intensity": 36, "raman_active": true, "kinetic_energy": "O 85%", "motion": "stretches Zn–O"}, {"frequency_cm-1": 526, "symmetry": "A1 (∥ c)", "relative_intensity": 45, "raman_active": true, "kinetic_energy": "O 89%", "motion": "stretches Zn–O"}, {"frequency_cm-1": 565, "symmetry": "B2 (∥ b)", "relative_intensity": 52, "raman_active": true, "kinetic_energy": "O 94%", "motion": "stretches Zn–O"}]}, "structure": {"cell": {"a": 3.917, "b": 13.339, "c": 5.969}, "sites": [["Sr", "4a", 0, 0.1511, 0], ["Zn", "4a", 0, 0.4325, 0.076], ["O", "4a", 0, 0.4454, 0.4052], ["S", "4a", 0, 0.1664, 0.4978]], "relaxed_in": "r²SCAN", "starting_structure": "a calculated one from the Open Quantum Materials Database"}, "ground_state": {"method": "r²SCAN", "program": "dft", "energy_above_hull_meV_per_atom": 9, "magnetic_order": "none"}, "notes_on_the_results": {"notes": ["The Born charges, as means over directions and each element's atoms, are 2.46 for Sr, 2.00 for Zn, −2.33 for O and −2.13 for S. A line's dipole needn't follow from the mean Born charges, since their principal values run from −2.61 to −1.80 for S.", "The remaining notes are on the crystal's structure and ground state.", "The crystal lies 9 meV per atom above another structure of this formula, one from OQMD in space group P6_3mc."]}, "run_times": {"this_property": ["r²SCAN DFPT Γ-point phonons, permittivity and Born charges with their ground state (8 atoms, 60 k-points, further k-points of its own for the field's response): 18 s on 16 vCPUs (AMD EPYC)."]}}